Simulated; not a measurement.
{"formula": "Na2CuCl4", "space_group": "C2/m", "property": "altermagnetism and spin splitting", "method": {"name": "r²SCAN+U (U = 3 eV on Cu)", "program": "dft", "known_error": "Its classing of a given order agreed with a second analysis for all 137 antiferromagnets in our tests, so it is as sure as the calculated order and structure."}, "notes": ["The remaining notes are on the crystal's structure and ground state.", "In our tests on five chlorides and bromides, the gap in r²SCAN with a U was up to 1.5 eV too narrow.", "r²SCAN+U can choose the wrong magnetic order, or give one to a crystal that really has none."], "values": {"is_altermagnet": false, "largest_spin_moment_within_a_sphere_μB": 0.6}, "structure": {"cell": {"a": 7.979, "b": 10.749, "c": 3.877, "beta": 90.78}, "sites": [["Na", "4e", 0.25, 0.25, 0], ["Cu", "2c", 0, 0, 0.5], ["Cl", "4h", 0, 0.2184, 0.5], ["Cl", "4i", 0.2199, 0, 0.8851]], "relaxed_in": "r²SCAN+U (U = 3 eV on Cu)", "starting_structure": "a calculated one, made by putting other elements into a structure from the Materials Project or the Crystallography Open Database and relaxing it with the learned potential PET-OMat"}, "ground_state": {"method": "r²SCAN+U", "program": "dft", "energy_above_hull_meV_per_atom": 15, "magnetic_order": "antiferromagnetic"}, "notes_on_the_results": {"notes": ["In the calculated order, spins are opposed in all of the Cu–Cu pairs at 3.88 Å. The real crystal's pattern can be another.", "It isn't an altermagnet, since a translation takes one spin's atoms to the other's, which makes the two spins' bands the same at every k-point. None of the orders that were searched is one."]}}